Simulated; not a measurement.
{"series": "on α-cristobalite SiO₂(101) with 4.9 single silanols per nm²: first GeL₄ binds at O–H and loses L as HL; and in this step H₂O replaces the grafted group's L with OH, releasing HL", "what_changes": "the ligand L", "about": "These values are gathered from the members' own records, and the series may have further members that aren't given here. A pair of members is compared in the methods that have both. The methods disagree on it if two put it in opposite orders, each by more than any stated margin, and it's otherwise too close to tell if one is within that margin. Signs are counted likewise. A percentage is null where the mean size is within the margin. Agreement between methods doesn't show that they're right.", "quantities": [{"quantity": "the barrier from the lowest earlier minimum on the surface to the saddle, in eV", "methods_and_checks": ["Plane-wave PAW DFT on slabs in VASP 6.6.1, with no zero-point terms. A learned potential proposed the structures, r²SCAN+rVV10 converged them, and any other method is a single point on those. This sort of step missed our check against measurements. Against 4 measured apparent activation energies, of silanes with silica's OH and of water with Al–CH₃, with zero-point terms added, r²SCAN+rVV10 was off by 0.27 eV on average (31% of their mean size), and too low in 2. On the same structures the error was 0.26 eV (30%) in HSE06-D3(BJ), 0.28 eV (33%) in rev-vdW-DF2, 0.48 eV (56%) in RPBE. Of 5 differences over 0.3 eV between those cases, r²SCAN+rVV10 had the right sign in 3, and was off by 0.45 eV (55%) on average. One reference was measured in supercritical CO₂, and one is our slope through two measured rates. No barrier of a metal precursor, or on a nitride, was checked. As a rough test of energies, one molecule's ligand exchanges in r²SCAN+rVV10 released this share of a whole cycle's measured heat, which includes the film's condensation: 72% for Al₂O₃. These checks, and any counts of repeated searches, are from calculations in our DFT code, another code. On our DFT code's structures for 81 cases, VASP's barriers and energies differed from that code's by a mean 0.016 eV in r²SCAN+rVV10 (1.4% of their mean size), by 0.009 eV or less in HSE06-D3(BJ) and RPBE (under 1%), and by 0.031 eV in rev-vdW-DF2 (3%). In the 38 quickest of 64 cases that were repeated whole, r²SCAN+rVV10's values differed by a median 0.013 eV (1%). But three of those searches ended with another path or site, and had values up to fourfold, or 1.5 eV, apart. RPBE has no dispersion term, so can put a state that dispersion binds, as it does a large adsorbed molecule, far too high. The methods' agreement is therefore also counted without it. A value “on a cluster” is a hybrid's on the slab, corrected to the named method on a cluster that is cut from it, and so isn't independent of that hybrid's."], "members": [{"member": "Br", "r²SCAN+rVV10": 0.92, "CCSD(T) on a cluster": 1.21, "HSE06-D3(BJ)": 1.05, "rev-vdW-DF2": 0.95, "RPBE": 1.23, "ωB97M-V on a cluster": 1.12}, {"member": "Cl", "r²SCAN+rVV10": 0.76, "CCSD(T) on a cluster": 1.12, "HSE06-D3(BJ)": 0.92, "rev-vdW-DF2": 0.8, "RPBE": 1.17, "ωB97M-V on a cluster": 1.01}, {"member": "F", "note": "Its own record lists a doubt.", "r²SCAN+rVV10": 0.41, "CCSD(T) on a cluster": 0.53, "HSE06-D3(BJ)": 0.4, "rev-vdW-DF2": 0.38, "RPBE": 0.51, "ωB97M-V on a cluster": 0.5}, {"member": "I", "r²SCAN+rVV10": 1.05, "CCSD(T) on a cluster": 1.36, "HSE06-D3(BJ)": 1.19, "rev-vdW-DF2": 1.08, "RPBE": 1.31, "ωB97M-V on a cluster": 1.21}, {"member": "Me", "r²SCAN+rVV10": 2.1, "CCSD(T) on a cluster": 2.4, "HSE06-D3(BJ)": 2.22, "rev-vdW-DF2": 2.04, "RPBE": 2.01, "ωB97M-V on a cluster": 2.28}, {"member": "OEt", "note": "Its own record lists a doubt.", "r²SCAN+rVV10": 0.82, "CCSD(T) on a cluster": 1.19, "HSE06-D3(BJ)": 1.02, "rev-vdW-DF2": 0.87, "RPBE": 1.15, "ωB97M-V on a cluster": 1.06}, {"member": "OMe", "note": "Its own record lists a doubt.", "r²SCAN+rVV10": 0.75, "CCSD(T) on a cluster": 1.08, "HSE06-D3(BJ)": 0.91, "rev-vdW-DF2": 0.79, "RPBE": 1.03, "ωB97M-V on a cluster": 0.96}], "agreement": {"margin": 0.03, "all methods but CCSD(T) on a cluster and RPBE and ωB97M-V on a cluster": {"on_each_member's_sign": {"agree": 7, "disagree": 0}, "on_each_pair's_order": {"agree": 19, "disagree": 0, "too_close_to_tell": 2}}, "all methods": {"on_each_member's_sign": {"agree": 7, "disagree": 0}, "on_each_pair's_order": {"agree": 18, "disagree": 0, "too_close_to_tell": 3}}, "HSE06-D3(BJ) against r²SCAN+rVV10": {"on_each_member's_sign": {"agree": 7, "disagree": 0}, "on_each_pair's_order": {"agree": 19, "disagree": 0, "too_close_to_tell": 2}, "mean_difference": 0.129, "mean_absolute_difference_as_percent_of_the_mean_size": 13.5, "mean_absolute_difference_in_changes_between_members_as_percent_of_their_mean_size": 12.7}, "rev-vdW-DF2 against r²SCAN+rVV10": {"on_each_member's_sign": {"agree": 7, "disagree": 0}, "on_each_pair's_order": {"agree": 20, "disagree": 0, "too_close_to_tell": 1}, "mean_difference": 0.0143, "mean_absolute_difference_as_percent_of_the_mean_size": 4.1, "mean_absolute_difference_in_changes_between_members_as_percent_of_their_mean_size": 8.2}, "CCSD(T) on a cluster against r²SCAN+rVV10": {"on_each_member's_sign": {"agree": 7, "disagree": 0}, "on_each_pair's_order": {"agree": 19, "disagree": 0, "too_close_to_tell": 2}, "mean_difference": 0.297, "mean_absolute_difference_as_percent_of_the_mean_size": 30.5, "mean_absolute_difference_in_changes_between_members_as_percent_of_their_mean_size": 15.8}, "RPBE against r²SCAN+rVV10": {"on_each_member's_sign": {"agree": 7, "disagree": 0}, "on_each_pair's_order": {"agree": 19, "disagree": 0, "too_close_to_tell": 2}, "mean_difference": 0.229, "mean_absolute_difference_as_percent_of_the_mean_size": 26.1, "mean_absolute_difference_in_changes_between_members_as_percent_of_their_mean_size": 34.5}, "ωB97M-V on a cluster against r²SCAN+rVV10": {"on_each_member's_sign": {"agree": 7, "disagree": 0}, "on_each_pair's_order": {"agree": 20, "disagree": 0, "too_close_to_tell": 1}, "mean_difference": 0.19, "mean_absolute_difference_as_percent_of_the_mean_size": 19.5, "mean_absolute_difference_in_changes_between_members_as_percent_of_their_mean_size": 11.5}}}, {"quantity": "the largest rise on the whole way from the reactants to the products, any desorption included, in eV", "methods_and_checks": ["Plane-wave PAW DFT on slabs in VASP 6.6.1, with no zero-point terms. A learned potential proposed the structures, r²SCAN+rVV10 converged them, and any other method is a single point on those. This sort of step missed our check against measurements. Against 4 measured apparent activation energies, of silanes with silica's OH and of water with Al–CH₃, with zero-point terms added, r²SCAN+rVV10 was off by 0.27 eV on average (31% of their mean size), and too low in 2. On the same structures the error was 0.26 eV (30%) in HSE06-D3(BJ), 0.28 eV (33%) in rev-vdW-DF2, 0.48 eV (56%) in RPBE. Of 5 differences over 0.3 eV between those cases, r²SCAN+rVV10 had the right sign in 3, and was off by 0.45 eV (55%) on average. One reference was measured in supercritical CO₂, and one is our slope through two measured rates. No barrier of a metal precursor, or on a nitride, was checked. As a rough test of energies, one molecule's ligand exchanges in r²SCAN+rVV10 released this share of a whole cycle's measured heat, which includes the film's condensation: 72% for Al₂O₃. These checks, and any counts of repeated searches, are from calculations in our DFT code, another code. On our DFT code's structures for 81 cases, VASP's barriers and energies differed from that code's by a mean 0.016 eV in r²SCAN+rVV10 (1.4% of their mean size), by 0.009 eV or less in HSE06-D3(BJ) and RPBE (under 1%), and by 0.031 eV in rev-vdW-DF2 (3%). In the 38 quickest of 64 cases that were repeated whole, r²SCAN+rVV10's values differed by a median 0.013 eV (1%). But three of those searches ended with another path or site, and had values up to fourfold, or 1.5 eV, apart. RPBE has no dispersion term, so can put a state that dispersion binds, as it does a large adsorbed molecule, far too high. The methods' agreement is therefore also counted without it. A value “on a cluster” is a hybrid's on the slab, corrected to the named method on a cluster that is cut from it, and so isn't independent of that hybrid's."], "members": [{"member": "Br", "r²SCAN+rVV10": 0.92, "CCSD(T) on a cluster": 1.21, "HSE06-D3(BJ)": 1.05, "rev-vdW-DF2": 0.95, "RPBE": 1.23, "ωB97M-V on a cluster": 1.12}, {"member": "Cl", "r²SCAN+rVV10": 0.76, "CCSD(T) on a cluster": 1.12, "HSE06-D3(BJ)": 0.92, "rev-vdW-DF2": 0.8, "RPBE": 1.17, "ωB97M-V on a cluster": 1.01}, {"member": "F", "note": "Its own record lists a doubt.", "r²SCAN+rVV10": 0.84, "CCSD(T) on a cluster": 0.61, "HSE06-D3(BJ)": 0.65, "rev-vdW-DF2": 0.68, "RPBE": 0.51, "ωB97M-V on a cluster": 0.68}, {"member": "I", "r²SCAN+rVV10": 1.08, "CCSD(T) on a cluster": 1.36, "HSE06-D3(BJ)": 1.24, "rev-vdW-DF2": 1.11, "RPBE": 1.31, "ωB97M-V on a cluster": 1.21}, {"member": "Me", "r²SCAN+rVV10": 2.1, "CCSD(T) on a cluster": 2.4, "HSE06-D3(BJ)": 2.22, "rev-vdW-DF2": 2.04, "RPBE": 2.01, "ωB97M-V on a cluster": 2.28}, {"member": "OEt", "note": "Its own record lists a doubt.", "r²SCAN+rVV10": 1.13, "CCSD(T) on a cluster": 1.19, "HSE06-D3(BJ)": 1.08, "rev-vdW-DF2": 1.1, "RPBE": 1.15, "ωB97M-V on a cluster": 1.1}, {"member": "OMe", "note": "Its own record lists a doubt.", "r²SCAN+rVV10": 0.91, "CCSD(T) on a cluster": 1.08, "HSE06-D3(BJ)": 0.91, "rev-vdW-DF2": 0.88, "RPBE": 1.03, "ωB97M-V on a cluster": 0.96}], "agreement": {"margin": 0.03, "all methods but CCSD(T) on a cluster and RPBE and ωB97M-V on a cluster": {"on_each_member's_sign": {"agree": 7, "disagree": 0}, "on_each_pair's_order": {"agree": 16, "disagree": 2, "too_close_to_tell": 3}}, "all methods": {"on_each_member's_sign": {"agree": 7, "disagree": 0}, "on_each_pair's_order": {"agree": 15, "disagree": 4, "too_close_to_tell": 2}}, "HSE06-D3(BJ) against r²SCAN+rVV10": {"on_each_member's_sign": {"agree": 7, "disagree": 0}, "on_each_pair's_order": {"agree": 16, "disagree": 2, "too_close_to_tell": 3}, "mean_difference": 0.0471, "mean_absolute_difference_as_percent_of_the_mean_size": 10.5, "mean_absolute_difference_in_changes_between_members_as_percent_of_their_mean_size": 33.5}, "rev-vdW-DF2 against r²SCAN+rVV10": {"on_each_member's_sign": {"agree": 7, "disagree": 0}, "on_each_pair's_order": {"agree": 18, "disagree": 1, "too_close_to_tell": 2}, "mean_difference": -0.0257, "mean_absolute_difference_as_percent_of_the_mean_size": 4.9, "mean_absolute_difference_in_changes_between_members_as_percent_of_their_mean_size": 17.6}, "CCSD(T) on a cluster against r²SCAN+rVV10": {"on_each_member's_sign": {"agree": 7, "disagree": 0}, "on_each_pair's_order": {"agree": 16, "disagree": 3, "too_close_to_tell": 2}, "mean_difference": 0.176, "mean_absolute_difference_as_percent_of_the_mean_size": 21.8, "mean_absolute_difference_in_changes_between_members_as_percent_of_their_mean_size": 49.7}, "RPBE against r²SCAN+rVV10": {"on_each_member's_sign": {"agree": 7, "disagree": 0}, "on_each_pair's_order": {"agree": 15, "disagree": 4, "too_close_to_tell": 2}, "mean_difference": 0.0957, "mean_absolute_difference_as_percent_of_the_mean_size": 19.5, "mean_absolute_difference_in_changes_between_members_as_percent_of_their_mean_size": 67.7}, "ωB97M-V on a cluster against r²SCAN+rVV10": {"on_each_member's_sign": {"agree": 7, "disagree": 0}, "on_each_pair's_order": {"agree": 16, "disagree": 3, "too_close_to_tell": 2}, "mean_difference": 0.0886, "mean_absolute_difference_as_percent_of_the_mean_size": 12.9, "mean_absolute_difference_in_changes_between_members_as_percent_of_their_mean_size": 38.2}}}, {"quantity": "the saddle's energy from the gas, in eV", "methods_and_checks": ["Plane-wave PAW DFT on slabs in VASP 6.6.1, with no zero-point terms. A learned potential proposed the structures, r²SCAN+rVV10 converged them, and any other method is a single point on those. This sort of step missed our check against measurements. Against 4 measured apparent activation energies, of silanes with silica's OH and of water with Al–CH₃, with zero-point terms added, r²SCAN+rVV10 was off by 0.27 eV on average (31% of their mean size), and too low in 2. On the same structures the error was 0.26 eV (30%) in HSE06-D3(BJ), 0.28 eV (33%) in rev-vdW-DF2, 0.48 eV (56%) in RPBE. Of 5 differences over 0.3 eV between those cases, r²SCAN+rVV10 had the right sign in 3, and was off by 0.45 eV (55%) on average. One reference was measured in supercritical CO₂, and one is our slope through two measured rates. No barrier of a metal precursor, or on a nitride, was checked. As a rough test of energies, one molecule's ligand exchanges in r²SCAN+rVV10 released this share of a whole cycle's measured heat, which includes the film's condensation: 72% for Al₂O₃. These checks, and any counts of repeated searches, are from calculations in our DFT code, another code. On our DFT code's structures for 81 cases, VASP's barriers and energies differed from that code's by a mean 0.016 eV in r²SCAN+rVV10 (1.4% of their mean size), by 0.009 eV or less in HSE06-D3(BJ) and RPBE (under 1%), and by 0.031 eV in rev-vdW-DF2 (3%). In the 38 quickest of 64 cases that were repeated whole, r²SCAN+rVV10's values differed by a median 0.013 eV (1%). But three of those searches ended with another path or site, and had values up to fourfold, or 1.5 eV, apart. RPBE has no dispersion term, so can put a state that dispersion binds, as it does a large adsorbed molecule, far too high. The methods' agreement is therefore also counted without it. A value “on a cluster” is a hybrid's on the slab, corrected to the named method on a cluster that is cut from it, and so isn't independent of that hybrid's."], "members": [{"member": "Br", "r²SCAN+rVV10": 0.17, "CCSD(T) on a cluster": 0.49, "HSE06-D3(BJ)": 0.32, "rev-vdW-DF2": 0.27, "RPBE": 0.86, "ωB97M-V on a cluster": 0.39}, {"member": "Cl", "r²SCAN+rVV10": 0.02, "CCSD(T) on a cluster": 0.39, "HSE06-D3(BJ)": 0.19, "rev-vdW-DF2": 0.12, "RPBE": 0.78, "ωB97M-V on a cluster": 0.28}, {"member": "F", "note": "Its own record lists a doubt.", "r²SCAN+rVV10": -0.46, "CCSD(T) on a cluster": -0.09, "HSE06-D3(BJ)": -0.28, "rev-vdW-DF2": -0.35, "RPBE": 0.33, "ωB97M-V on a cluster": -0.22}, {"member": "I", "r²SCAN+rVV10": 0.34, "CCSD(T) on a cluster": 0.68, "HSE06-D3(BJ)": 0.49, "rev-vdW-DF2": 0.42, "RPBE": 0.96, "ωB97M-V on a cluster": 0.53}, {"member": "Me", "r²SCAN+rVV10": 1.36, "CCSD(T) on a cluster": 1.74, "HSE06-D3(BJ)": 1.55, "rev-vdW-DF2": 1.38, "RPBE": 1.76, "ωB97M-V on a cluster": 1.6}, {"member": "OEt", "note": "Its own record lists a doubt.", "r²SCAN+rVV10": 0.04, "CCSD(T) on a cluster": 0.45, "HSE06-D3(BJ)": 0.27, "rev-vdW-DF2": 0.15, "RPBE": 0.72, "ωB97M-V on a cluster": 0.32}, {"member": "OMe", "note": "Its own record lists a doubt.", "r²SCAN+rVV10": -0.02, "CCSD(T) on a cluster": 0.33, "HSE06-D3(BJ)": 0.15, "rev-vdW-DF2": 0.07, "RPBE": 0.64, "ωB97M-V on a cluster": 0.21}], "agreement": {"margin": 0.03, "all methods but CCSD(T) on a cluster and RPBE and ωB97M-V on a cluster": {"on_each_member's_sign": {"agree": 5, "disagree": 0, "too_close_to_tell": 2}, "on_each_pair's_order": {"agree": 20, "disagree": 0, "too_close_to_tell": 1}}, "all methods": {"on_each_member's_sign": {"agree": 4, "disagree": 1, "too_close_to_tell": 2}, "on_each_pair's_order": {"agree": 20, "disagree": 1}}, "HSE06-D3(BJ) against r²SCAN+rVV10": {"on_each_member's_sign": {"agree": 5, "disagree": 0, "too_close_to_tell": 2}, "on_each_pair's_order": {"agree": 20, "disagree": 0, "too_close_to_tell": 1}, "mean_difference": 0.177, "mean_absolute_difference_as_percent_of_the_mean_size": 51.5, "mean_absolute_difference_in_changes_between_members_as_percent_of_their_mean_size": 5.2}, "rev-vdW-DF2 against r²SCAN+rVV10": {"on_each_member's_sign": {"agree": 5, "disagree": 0, "too_close_to_tell": 2}, "on_each_pair's_order": {"agree": 20, "disagree": 0, "too_close_to_tell": 1}, "mean_difference": 0.0871, "mean_absolute_difference_as_percent_of_the_mean_size": 25.3, "mean_absolute_difference_in_changes_between_members_as_percent_of_their_mean_size": 5.4}, "CCSD(T) on a cluster against r²SCAN+rVV10": {"on_each_member's_sign": {"agree": 5, "disagree": 0, "too_close_to_tell": 2}, "on_each_pair's_order": {"agree": 20, "disagree": 0, "too_close_to_tell": 1}, "mean_difference": 0.363, "mean_absolute_difference_as_percent_of_the_mean_size": 105.4, "mean_absolute_difference_in_changes_between_members_as_percent_of_their_mean_size": 5.8}, "RPBE against r²SCAN+rVV10": {"on_each_member's_sign": {"agree": 4, "disagree": 1, "too_close_to_tell": 2}, "on_each_pair's_order": {"agree": 20, "disagree": 0, "too_close_to_tell": 1}, "mean_difference": 0.657, "mean_absolute_difference_as_percent_of_the_mean_size": 190.9, "mean_absolute_difference_in_changes_between_members_as_percent_of_their_mean_size": 23.4}, "ωB97M-V on a cluster against r²SCAN+rVV10": {"on_each_member's_sign": {"agree": 5, "disagree": 0, "too_close_to_tell": 2}, "on_each_pair's_order": {"agree": 20, "disagree": 0, "too_close_to_tell": 1}, "mean_difference": 0.237, "mean_absolute_difference_as_percent_of_the_mean_size": 68.9, "mean_absolute_difference_in_changes_between_members_as_percent_of_their_mean_size": 5.7}}}, {"quantity": "the adsorption energy, in eV", "methods_and_checks": ["Plane-wave PAW DFT on slabs in VASP 6.6.1, with no zero-point terms. A learned potential proposed the structures, r²SCAN+rVV10 converged them, and any other method is a single point on those. This sort of step missed our check against measurements. Against 4 measured apparent activation energies, of silanes with silica's OH and of water with Al–CH₃, with zero-point terms added, r²SCAN+rVV10 was off by 0.27 eV on average (31% of their mean size), and too low in 2. On the same structures the error was 0.26 eV (30%) in HSE06-D3(BJ), 0.28 eV (33%) in rev-vdW-DF2, 0.48 eV (56%) in RPBE. Of 5 differences over 0.3 eV between those cases, r²SCAN+rVV10 had the right sign in 3, and was off by 0.45 eV (55%) on average. One reference was measured in supercritical CO₂, and one is our slope through two measured rates. No barrier of a metal precursor, or on a nitride, was checked. As a rough test of energies, one molecule's ligand exchanges in r²SCAN+rVV10 released this share of a whole cycle's measured heat, which includes the film's condensation: 72% for Al₂O₃. These checks, and any counts of repeated searches, are from calculations in our DFT code, another code. On our DFT code's structures for 81 cases, VASP's barriers and energies differed from that code's by a mean 0.016 eV in r²SCAN+rVV10 (1.4% of their mean size), by 0.009 eV or less in HSE06-D3(BJ) and RPBE (under 1%), and by 0.031 eV in rev-vdW-DF2 (3%). In the 38 quickest of 64 cases that were repeated whole, r²SCAN+rVV10's values differed by a median 0.013 eV (1%). But three of those searches ended with another path or site, and had values up to fourfold, or 1.5 eV, apart. RPBE has no dispersion term, so can put a state that dispersion binds, as it does a large adsorbed molecule, far too high. The methods' agreement is therefore also counted without it. A value “on a cluster” is a hybrid's on the slab, corrected to the named method on a cluster that is cut from it, and so isn't independent of that hybrid's."], "members": [{"member": "Br", "r²SCAN+rVV10": -0.74, "CCSD(T) on a cluster": -0.72, "HSE06-D3(BJ)": -0.73, "rev-vdW-DF2": -0.68, "RPBE": -0.37, "ωB97M-V on a cluster": -0.73}, {"member": "Cl", "r²SCAN+rVV10": -0.74, "CCSD(T) on a cluster": -0.73, "HSE06-D3(BJ)": -0.73, "rev-vdW-DF2": -0.69, "RPBE": -0.39, "ωB97M-V on a cluster": -0.73}, {"member": "F", "note": "Its own record lists a doubt.", "r²SCAN+rVV10": -0.87, "CCSD(T) on a cluster": -0.62, "HSE06-D3(BJ)": -0.68, "rev-vdW-DF2": -0.73, "RPBE": -0.18, "ωB97M-V on a cluster": -0.72}, {"member": "I", "r²SCAN+rVV10": -0.71, "CCSD(T) on a cluster": -0.68, "HSE06-D3(BJ)": -0.71, "rev-vdW-DF2": -0.66, "RPBE": -0.35, "ωB97M-V on a cluster": -0.68}, {"member": "Me", "r²SCAN+rVV10": -0.74, "CCSD(T) on a cluster": -0.65, "HSE06-D3(BJ)": -0.67, "rev-vdW-DF2": -0.66, "RPBE": -0.25, "ωB97M-V on a cluster": -0.67}, {"member": "OEt", "note": "Its own record lists a doubt.", "r²SCAN+rVV10": -0.77, "CCSD(T) on a cluster": -0.74, "HSE06-D3(BJ)": -0.75, "rev-vdW-DF2": -0.72, "RPBE": -0.43, "ωB97M-V on a cluster": -0.74}, {"member": "OMe", "note": "Its own record lists a doubt.", "r²SCAN+rVV10": -0.78, "CCSD(T) on a cluster": -0.75, "HSE06-D3(BJ)": -0.76, "rev-vdW-DF2": -0.72, "RPBE": -0.39, "ωB97M-V on a cluster": -0.75}], "agreement": {"margin": 0.03, "all methods but CCSD(T) on a cluster and RPBE and ωB97M-V on a cluster": {"on_each_member's_sign": {"agree": 7, "disagree": 0}, "on_each_pair's_order": {"agree": 3, "disagree": 4, "too_close_to_tell": 14}}, "all methods": {"on_each_member's_sign": {"agree": 7, "disagree": 0}, "on_each_pair's_order": {"agree": 3, "disagree": 6, "too_close_to_tell": 12}}, "HSE06-D3(BJ) against r²SCAN+rVV10": {"on_each_member's_sign": {"agree": 7, "disagree": 0}, "on_each_pair's_order": {"agree": 3, "disagree": 4, "too_close_to_tell": 14}, "mean_difference": 0.0457, "mean_absolute_difference_as_percent_of_the_mean_size": 6.0, "mean_absolute_difference_in_changes_between_members_as_percent_of_their_mean_size": 118.6}, "rev-vdW-DF2 against r²SCAN+rVV10": {"on_each_member's_sign": {"agree": 7, "disagree": 0}, "on_each_pair's_order": {"agree": 8, "disagree": 0, "too_close_to_tell": 13}, "mean_difference": 0.07, "mean_absolute_difference_as_percent_of_the_mean_size": 9.2, "mean_absolute_difference_in_changes_between_members_as_percent_of_their_mean_size": 57.6}, "CCSD(T) on a cluster against r²SCAN+rVV10": {"on_each_member's_sign": {"agree": 7, "disagree": 0}, "on_each_pair's_order": {"agree": 3, "disagree": 5, "too_close_to_tell": 13}, "mean_difference": 0.0657, "mean_absolute_difference_as_percent_of_the_mean_size": 8.6, "mean_absolute_difference_in_changes_between_members_as_percent_of_their_mean_size": 145.8}, "RPBE against r²SCAN+rVV10": {"on_each_member's_sign": {"agree": 7, "disagree": 0}, "on_each_pair's_order": {"agree": 3, "disagree": 6, "too_close_to_tell": 12}, "mean_difference": 0.427, "mean_absolute_difference_as_percent_of_the_mean_size": 55.9, "mean_absolute_difference_in_changes_between_members_as_percent_of_their_mean_size": 230.5}, "ωB97M-V on a cluster against r²SCAN+rVV10": {"on_each_member's_sign": {"agree": 7, "disagree": 0}, "on_each_pair's_order": {"agree": 5, "disagree": 0, "too_close_to_tell": 16}, "mean_difference": 0.0471, "mean_absolute_difference_as_percent_of_the_mean_size": 6.2, "mean_absolute_difference_in_changes_between_members_as_percent_of_their_mean_size": 91.5}}}, {"quantity": "the reaction energy, in eV", "methods_and_checks": ["Plane-wave PAW DFT on slabs in VASP 6.6.1, with no zero-point terms. A learned potential proposed the structures, r²SCAN+rVV10 converged them, and any other method is a single point on those. This sort of step missed our check against measurements. Against 4 measured apparent activation energies, of silanes with silica's OH and of water with Al–CH₃, with zero-point terms added, r²SCAN+rVV10 was off by 0.27 eV on average (31% of their mean size), and too low in 2. On the same structures the error was 0.26 eV (30%) in HSE06-D3(BJ), 0.28 eV (33%) in rev-vdW-DF2, 0.48 eV (56%) in RPBE. Of 5 differences over 0.3 eV between those cases, r²SCAN+rVV10 had the right sign in 3, and was off by 0.45 eV (55%) on average. One reference was measured in supercritical CO₂, and one is our slope through two measured rates. No barrier of a metal precursor, or on a nitride, was checked. As a rough test of energies, one molecule's ligand exchanges in r²SCAN+rVV10 released this share of a whole cycle's measured heat, which includes the film's condensation: 72% for Al₂O₃. These checks, and any counts of repeated searches, are from calculations in our DFT code, another code. On our DFT code's structures for 81 cases, VASP's barriers and energies differed from that code's by a mean 0.016 eV in r²SCAN+rVV10 (1.4% of their mean size), by 0.009 eV or less in HSE06-D3(BJ) and RPBE (under 1%), and by 0.031 eV in rev-vdW-DF2 (3%). In the 38 quickest of 64 cases that were repeated whole, r²SCAN+rVV10's values differed by a median 0.013 eV (1%). But three of those searches ended with another path or site, and had values up to fourfold, or 1.5 eV, apart. RPBE has no dispersion term, so can put a state that dispersion binds, as it does a large adsorbed molecule, far too high. The methods' agreement is therefore also counted without it. A value “on a cluster” is a hybrid's on the slab, corrected to the named method on a cluster that is cut from it, and so isn't independent of that hybrid's."], "members": [{"member": "Br", "r²SCAN+rVV10": 0.18, "CCSD(T) on a cluster": 0.18, "HSE06-D3(BJ)": 0.29, "rev-vdW-DF2": 0.24, "RPBE": 0.22, "ωB97M-V on a cluster": 0.21}, {"member": "Cl", "r²SCAN+rVV10": 0.04, "CCSD(T) on a cluster": 0.03, "HSE06-D3(BJ)": 0.11, "rev-vdW-DF2": 0.08, "RPBE": 0.11, "ωB97M-V on a cluster": 0.07}, {"member": "F", "note": "Its own record lists a doubt.", "r²SCAN+rVV10": -0.03, "CCSD(T) on a cluster": -0.05, "HSE06-D3(BJ)": -0.07, "rev-vdW-DF2": -0.05, "RPBE": 0.15, "ωB97M-V on a cluster": -0.03}, {"member": "I", "r²SCAN+rVV10": 0.22, "HSE06-D3(BJ)": 0.44, "rev-vdW-DF2": 0.31, "RPBE": 0.29}, {"member": "Me", "r²SCAN+rVV10": -0.93, "CCSD(T) on a cluster": -0.86, "HSE06-D3(BJ)": -0.83, "rev-vdW-DF2": -0.85, "RPBE": -0.87, "ωB97M-V on a cluster": -0.88}, {"member": "OEt", "note": "Its own record lists a doubt.", "r²SCAN+rVV10": 0.14, "HSE06-D3(BJ)": 0.15, "rev-vdW-DF2": 0.16, "RPBE": -0.24}, {"member": "OMe", "note": "Its own record lists a doubt.", "r²SCAN+rVV10": 0.04, "HSE06-D3(BJ)": 0.04, "rev-vdW-DF2": 0.06, "RPBE": -0.08}], "agreement": {"margin": 0.03, "all methods but CCSD(T) on a cluster and RPBE and ωB97M-V on a cluster": {"on_each_member's_sign": {"agree": 6, "disagree": 0, "too_close_to_tell": 1}, "on_each_pair's_order": {"agree": 20, "disagree": 0, "too_close_to_tell": 1}}, "all methods": {"on_each_member's_sign": {"agree": 3, "disagree": 3, "too_close_to_tell": 1}, "on_each_pair's_order": {"agree": 15, "disagree": 5, "too_close_to_tell": 1}}, "HSE06-D3(BJ) against r²SCAN+rVV10": {"on_each_member's_sign": {"agree": 6, "disagree": 0, "too_close_to_tell": 1}, "on_each_pair's_order": {"agree": 20, "disagree": 0, "too_close_to_tell": 1}, "mean_difference": 0.0671, "mean_absolute_difference_as_percent_of_the_mean_size": 34.8, "mean_absolute_difference_in_changes_between_members_as_percent_of_their_mean_size": 27.5}, "rev-vdW-DF2 against r²SCAN+rVV10": {"on_each_member's_sign": {"agree": 6, "disagree": 0, "too_close_to_tell": 1}, "on_each_pair's_order": {"agree": 20, "disagree": 0, "too_close_to_tell": 1}, "mean_difference": 0.0414, "mean_absolute_difference_as_percent_of_the_mean_size": 20.9, "mean_absolute_difference_in_changes_between_members_as_percent_of_their_mean_size": 12.3}, "RPBE against r²SCAN+rVV10": {"on_each_member's_sign": {"agree": 4, "disagree": 2, "too_close_to_tell": 1}, "on_each_pair's_order": {"agree": 15, "disagree": 5, "too_close_to_tell": 1}, "mean_difference": -0.0114, "mean_absolute_difference_as_percent_of_the_mean_size": 58.2, "mean_absolute_difference_in_changes_between_members_as_percent_of_their_mean_size": 52.6}, "CCSD(T) on a cluster against r²SCAN+rVV10": {"on_each_member's_sign": {"agree": 2, "disagree": 0, "too_close_to_tell": 2}, "on_each_pair's_order": {"agree": 6, "disagree": 0}, "mean_difference": 0.01, "mean_absolute_difference_as_percent_of_the_mean_size": 8.5, "mean_absolute_difference_in_changes_between_members_as_percent_of_their_mean_size": 8.2}, "ωB97M-V on a cluster against r²SCAN+rVV10": {"on_each_member's_sign": {"agree": 3, "disagree": 0, "too_close_to_tell": 1}, "on_each_pair's_order": {"agree": 6, "disagree": 0}, "mean_difference": 0.0275, "mean_absolute_difference_as_percent_of_the_mean_size": 9.3, "mean_absolute_difference_in_changes_between_members_as_percent_of_their_mean_size": 4.4}}}]}